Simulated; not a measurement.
{"formula": "Ce3NiS6", "space_group": "Cmc2_1", "property": "altermagnetism and spin splitting", "method": {"name": "r²SCAN", "program": "dft", "known_error": "Its classing of a given order agreed with a second analysis for all 137 antiferromagnets in our tests, so it is as sure as the calculated order and structure."}, "notes": ["The remaining notes are on the crystal's structure and ground state.", "r²SCAN leaves the 4f electron of trivalent Ce at the Fermi level, which can make an insulator a metal. A partly filled 4f shell has several states in r²SCAN, and a calculation can end in one that is up to 0.1 eV per atom above the lowest.", "Without a U, r²SCAN can turn an insulating sulfide or selenide with moments into a metal, as r²SCAN did GaV₄S₈ in our tests, though most such metals had no gap in HSE06 either.", "r²SCAN can give a metal moments that are too large, or that the real one lacks, and can choose the wrong order."], "caution": "The crystal's structure or ground state is in some doubt; see the notes after the results.", "structure": {"cell": {"a": 10.904, "b": 13.412, "c": 6.604}, "sites": [["Ce", "4a", 0, 0.1077, 0], ["Ce", "8b", 0.1824, 0.3957, 0.078], ["Ni", "4a", 0, 0.3068, 0.6179], ["S", "4a", 0, 0.2795, 0.2743], ["S", "4a", 0, 0.4601, 0.774], ["S", "8b", 0.1604, 0.0244, 0.2897], ["S", "8b", 0.1606, 0.2374, 0.7899]], "relaxed_in": "r²SCAN", "starting_structure": "a calculated one from the Alexandria database"}, "values": {"is_altermagnet": false, "largest_spin_moment_within_a_sphere_μB": 1.39, "best_other_order_less_best_altermagnet_meV_per_magnetic_atom": -3.9}, "ground_state": {"method": "r²SCAN", "program": "dft", "energy_above_hull_meV_per_atom": 54, "magnetic_order": "antiferromagnetic", "kind_of_order_is_decided_in_this_method": false}, "notes_on_the_results": {"notes": ["In the calculated order, Ni spins are parallel out to 6.14 Å, and opposed in all of the Ni–Ni pairs at 6.55 Å and in none at 6.60 Å. In the calculated order, Ce spins are parallel out to 4.33 Å, and opposed in all of the Ce1–Ce2 pairs at 4.38 Å and in none of the Ce1–Ce1 pairs at 4.39 Å. An element's sites are numbered as they come in the structure. The real crystal's pattern can be another.", "It isn't an altermagnet, since a translation takes one spin's atoms to the other's, which makes the two spins' bands the same at every k-point. Of the orders that were searched, the best altermagnet lies within 4 meV per Ce or Ni atom of it, which is too close to rank. That compares the best order of each sort on the structure and k-points of the search's rougher runs, and so leaves out what each gains by relaxing.", "The remaining notes are on the crystal's structure and ground state.", "The magnetic order is undecided, since the lowest states are too close to rank with confidence."]}}